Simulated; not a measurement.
{"formula": "V2In", "space_group": "I4/mmm", "property": "magnetocrystalline anisotropy and orbital moments", "method": {"name": "r²SCAN with spin–orbit coupling, in the projected form, by second variation, summed by tetrahedra", "program": "dft", "known_error": "On 20 ferromagnetic metals in our tests, given their measured structures and orders, it had the measured easy direction for 16 and the anisotropy constant within a factor of two for 10, but another order can reverse its sign. r²SCAN has no unique form for spins that can tilt. On 60 random magnets with small cells, in the DFT code but with smearing, older PAW data and coarser k-meshes, the spin–orbit part in its multicollinear form, which we trust less, differed from the projected form's by a median of 21%, and had the other sign for 6. In the projected form, second variation came within 10% of self-consistent runs for 56 of the 58 of those that had both."}, "notes": ["In the calculated order, spins are opposed in all of the V–V pairs at 2.58 Å and in none at 3.24 Å. The real crystal's pattern can be another.", "The anisotropy is for 0 K, and includes the dipolar energy. We haven't tested the orbital moments against measurements.", "The remaining notes are on the crystal's structure and ground state.", "r²SCAN can give a metal moments that are too large, or that the real one lacks, and can choose the wrong order."], "values": {"anisotropy_constant_MJ_per_m3": 0.37, "anisotropy_energy_meV_per_magnetic_atom": 0.056, "easy_axis": "c", "direction_is_clear_of_the_k_point_error": true, "orbital_moments_μB": {"spins along c": {"V": -0.033}, "spins along a": {"V": -0.03}}}, "structure": {"cell": {"a": 3.242, "c": 9.335}, "sites": [["V", "4e", 0, 0, 0.3128], ["In", "2a", 0, 0, 0]], "relaxed_in": "r²SCAN", "starting_structure": "a calculated one from the Alexandria database"}, "ground_state": {"method": "r²SCAN", "program": "dft", "energy_above_hull_meV_per_atom": null, "magnetic_order": "antiferromagnetic"}, "notes_on_the_results": {"notes": ["Spin–orbit coupling is added to the collinear state by second variation. In r²SCAN the spin moments within atomic spheres are V ±1.39 μB.", "The easy axis is c. Spins at right angles to it, along a, cost 0.056 meV per magnetic atom more, so K = 0.369 MJ/m³, to within about 0.053 from the k-points and how they are summed.", "In meV per magnetic atom, the energy along a less that along c is made of +0.065 from spin–orbit coupling in second variation with smearing, −0.003 from removing the smearing and −0.006 from the dipolar fields between the atoms (without a sample's shape). Half the change in each element's spin–orbit energy is V +0.061, In +0.004. That splits what two elements cause together equally between them, and would add up to the first part if second order were exact.", "Orbital moments are means over a site's atoms, projected on orthogonalised (Löwdin) atomic orbitals, in second variation, and positive where parallel to the atom's spin.", "The dipolar part is summed over the spin density of the run without spin–orbit coupling. It leaves out each atom's field on itself, taking an atom to be all the points that lie nearest to it. With touching spheres as the atoms, it would be −0.004 meV per magnetic atom, in place of −0.006.", "In its projected form, r²SCAN sees the spin density only along the direction that is being tested, so a tilt of the spins away from that direction has no exchange field.", "The finest k-mesh has 23,328 points. The directions' energies are summed on it by tetrahedra, which have no smearing but converge more slowly with the k-mesh. The density, the spin and orbital moments and the elements' shares have a Gaussian smearing of 0.1 eV. The PAW data and the cutoff, of 429 eV, are the defaults of the DFT code.", "The remaining notes are on the crystal's structure and ground state.", "The energy above the hull isn't given."]}, "run_times": {"this_property": ["r²SCAN single point (3 atoms, 864 k-points, spin-polarised): 8 s on 4 vCPUs (Intel Xeon).", "NumPy and SciPy, dipolar sum over the spin density: 1 s on 4 vCPUs (Intel Xeon).", "r²SCAN single point with force-theorem magnetic anisotropy, continued from the converged state, 2 runs (3 atoms, 864 k-points, spin-polarised): 46 s (6,912-point k-mesh for the non-self-consistent bands) and 1.9 min (23,328-point k-mesh for the non-self-consistent bands) on 4 vCPUs (Intel Xeon).", "Together these used 11 vCPU-minutes."]}}